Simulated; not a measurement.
{"formula": "C20H22N2O10", "space_group": "P-1", "property": "effective masses", "method": {"name": "r²SCAN+rVV10 without spin–orbit coupling or phonons, as the bare bands' conductivity masses, averaged over each edge's carriers at 300 K", "program": "The DFT code and BoltzTraP2 26.3.1"}, "notes": ["A carrier's mass is the harmonic mean over directions.", "The distance to the next band is the least at one k-point, among the states within 0.1 eV of the edge.", "A density-of-states mass gives the effective density of states at 300 K, and can lie under the conductivity mass where a band isn't parabolic.", "Values are capped at 50 mₑ. A heavier mass is only rough, and the interpolation's noise can make it far too light.", "Coordinates of k are in the reciprocal axes of the conventional cell.", "The remaining notes are on the crystal's structure and ground state.", "In a crystal of molecules, the gap in r²SCAN+rVV10 was typically 35 to 45% narrower than by G₀W₀ in our tests."], "caution": "Some of these results are doubtful; see the notes after them.", "structure": {"cell": {"a": 5.97, "b": 8.72, "c": 9.649, "alpha": 68.91, "beta": 79.18, "gamma": 84.53}, "sites": [["C", "2i", -0.0063, 0.3824, 0.3129], ["C", "2i", 0.0553, 0.3777, 0.5762], ["C", "2i", 0.0862, 0.5592, 0.5554], ["C", "2i", 0.0752, 0.9625, 0.0467], ["C", "2i", 0.2633, 0.8549, 1.0156], ["C", "2i", 0.2945, 0.8032, 0.8912], ["C", "2i", 0.2755, 0.2908, 0.5421], ["C", "2i", 0.3858, 0.2905, 0.9189], ["C", "2i", 0.4865, 0.7113, 0.8646], ["C", "2i", 0.4254, 0.8026, 0.1126], ["H", "2i", 0.0423, 0.6924, 0.3158], ["H", "2i", 0.0623, 0.9823, 0.1529], ["H", "2i", 0.1733, 0.8331, 0.814], ["H", "2i", 0.1776, 0.8815, 0.4931], ["H", "2i", 0.2007, 0.058, 0.3732], ["H", "2i", 0.2635, 0.5943, 0.5132], ["H", "2i", 0.2517, 0.3337, 0.8511], ["H", "2i", 0.2111, 0.3969, 0.0752], ["H", "2i", 0.5238, 0.6712, 0.7683], ["H", "2i", 0.4042, 0.8382, 0.2109], ["H", "2i", 0.4625, 0.0976, 0.6136], ["O", "2i", 0.0063, 0.2277, 0.3458], ["O", "2i", 0.0379, 0.4853, 0.1817], ["O", "2i", 0.2727, 0.948, 0.3989], ["O", "2i", 0.3025, 0.1414, 0.64], ["O", "2i", 0.4199, 0.3556, 0.433], ["N", "2i", 0.3582, 0.3318, 0.0424]], "relaxed_in": "r²SCAN+rVV10", "starting_structure": "a measured one from the Crystallography Open Database"}, "values": {"electron_mass_mₑ": 1.8, "electron_masses_by_direction_mₑ": {"at 18° from the normal to the bc plane": 0.82, "at 15° from b": 2.4, "normal to the ab plane": "over 50"}, "electron_density_of_states_mass_mₑ": 3.3, "effective_density_of_conduction_states_at_300_K_per_cm3": 1.5e+20, "conduction_bottom_at": "zone-boundary point k = (0.5, 0, 0)", "distance_to_the_next_conduction_band_eV": 1.61, "hole_mass_mₑ": 33, "hole_masses_by_direction_mₑ": {"at 5° from [1−10]": 16, "at 26° from a": 46, "at 2° from the normal to the ab plane": "over 50"}, "hole_density_of_states_mass_mₑ": 20, "effective_density_of_valence_states_at_300_K_per_cm3": 2.3e+21, "valence_top_at": "zone-boundary point k = (0, 0, 0.5)", "distance_to_the_next_valence_band_eV": 0.0}, "ground_state": {"method": "r²SCAN+rVV10", "program": "dft", "energy_above_hull_meV_per_atom": 184, "magnetic_order": "none"}, "notes_on_the_results": {"notes": ["Electrons, whose edge lies at the zone-boundary point k = (0.5, 0, 0): 0.82 mₑ at 18° from the normal to the bc plane, 2.37 at 15° from b and 3100 normal to the ab plane, with a harmonic mean of 1.82. Their density-of-states mass, with all bands and valleys, is 3.31 mₑ. At the edge's own wavevector, the next band lies 1.74 eV higher. Among the states within 0.1 eV of the edge, that vertical distance falls to about 1.61 eV.", "Holes, whose edge lies at the zone-boundary point k = (0, 0, 0.5): 16.2 mₑ at 5° from [1−10], 46.3 at 26° from a and 110 at 2° from the normal to the ab plane, with a harmonic mean of 32.6. Their density-of-states mass, with all bands and valleys, is 20.3 mₑ. At the edge's own wavevector, the next band lies 0.20 eV lower. Among the states within 0.1 eV of the edge, that vertical distance falls to zero.", "HSE06 puts the valence top at zone-boundary point k = (0, 0.5, 0.5), so the holes' masses may differ from these.", "The remaining notes are on the crystal's structure and ground state.", "The crystal's relaxation moved far from the starting structure.", "Its volume ends 9% smaller and its cell's b ends 7% shorter than in the measured structure from which it began. The calculation leaves out thermal and zero-point expansion."], "on_the_method": {"known_error": "We have no test on crystals of molecules or on bands as narrow as its holes', whose masses depend strongly on the functional, and whose real carriers often hop as small polarons."}}, "run_times": {"this_property": ["r²SCAN+rVV10 single point with band energies, 6 runs (54 atoms, 24 k-points): from 11 s (bands at 1 k-point) to 39 s (bands at 320 k-points) on 16 vCPUs (AMD EPYC), summing to 2.6 min.", "BoltzTraP2, band interpolation and Boltzmann transport (54 atoms, 7 bands, 583 irreducible k-points): 5 s on 4 vCPUs (Intel Xeon).", "Together these used 41 vCPU-minutes."]}}